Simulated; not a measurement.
{"material": "amorphous Be₂Y₂O₅ on monolayer WSe₂", "family": "amorphous insulators on monolayer channels", "design": {"channel": "WSe2", "host": "Be", "guest": "Y", "share": 0.5, "nitrogen": 0}, "what": "one periodic stack of amorphous Be₂Y₂O₅ and monolayer WSe₂, with two interfaces", "formula": "Be30W12Y30H8O79Se24", "method": "A stack is periodic, with one perfect trigonal prismatic sheet of 12 formula units between the two faces of a film of the insulator. The film was melted and quenched alone by the learned potential PET-MAD, with every mass set to 25 u, and four hydrogens on each face, which extra anions balance (two H₂O in an oxide). Restraints kept it within 21 Å, the anions apart, and each hydrogen on an anion near its face. That potential, with D3's dispersion, laid the sheet on the film and set the stack's height. Then r²SCAN+rVV10 relaxed its atoms for up to about eight steps at Γ, and r²SCAN at one other k-point lined up the sheet and the film's middle by the potentials at their atoms. The insulator's edges are medians over 6 cells of the glass alone, which PET-MAD quenched and r²SCAN relaxed. They are from PBE0 with 1/ε∞ of exact exchange, in one snapshot of PET-MAD's zero-point and 300 K vibrations. The sheet is cut from the 2H crystal, as r²SCAN+rVV10 relaxes that. Its edges are the free sheet's in HSE06, each moved as spin–orbit coupling moves r²SCAN's. The code is our DFT code, but for the crystal, the spin–orbit shifts and the glass's ε∞, which are VASP's.", "check_against_measurements": {"summary": "This method failed its check, against 20 barriers for holes by photoemission on MoS₂ and WS₂ of one or more layers. A change of insulator was 1.31 eV off (root mean square), where 0.5 was allowed and predicting no change gives 1.28. The values were 1.0 eV off, and the worst, one each of TiO₂ and ZnO, 2.5 eV. Three changes of channel on silica were 0.95 eV off, against 0.57. Six conduction edges by internal photoemission were from 0.4 eV too low to 1.4 eV too high. These figures are from before hydrogen was tethered to the anions in the melt. The channel's gap, which the barrier for electrons subtracts, is unchecked, as are the density, the permittivity and the bonds.", "properties": {}}, "caveats": ["The barriers rest on the dipoles of the film's faces, which the potential and the assumed amount of hydrogen set, and the standard errors leave that out. The potential feels no long-range field, and nothing keeps a film unpolarised. So a stack's barriers are for the film's middle, between faces whose own can differ by 2 eV. An insulator that is grown on a sheet may meet it quite differently, and its screening of the sheet's gap isn't included.", "A stack has a gap if r²SCAN gives it over 0.3 eV at its one k-point. The others are averaged in, and the mean is unsound if they are the majority.", "By our own rule, a cell is partly crystallised if its cations' strongest Bragg peak is over half a perfect crystal's. Glassy ones have 0.15 to 0.4 of it, and some lie between.", "The hybrid's gaps of these glasses can miss those of real films by about 2 eV either way. Silica's is 9.9 eV against a measured 8.9 (Afanas'ev and Stesmans, 2000).", "The quick quench leaves defects in some films, such as molecules of water, or silicon with under four anions."], "this_stack": {"electron_barrier_ev": 2.938, "hole_barrier_ev": 1.878, "r2scan_gap_at_one_k_point_ev": 1.972}, "mean_of_all_stacks": {"electron_barrier_ev": 2.853, "hole_barrier_ev": 1.963, "percent_with_a_gap": 100.0}, "partly_crystallised": false, "strongest_bragg_peak_of_the_cations": 0.283, "closest_pair_across_without_hydrogen": {"atoms": "Se–O", "angstrom": 3.09}, "hydrogens_on_no_anion": 0, "oxygens_with_two_or_more_hydrogens": 0, "quench_ps": 14.7, "structure_from_learned_potential": {"lattice_angstrom": [[11.424, 0.0, 0.0], [-5.712, 9.894, 0.0], [0.0, 0.0, 24.398]], "sites_fractional": [["W", 0.1587, 0.6638, 0.0673], ["Se", 0.8259, 0.3306, 0.999], ["Se", 0.8237, 0.3289, 0.1345], ["W", 0.325, 0.9956, 0.0669], ["Se", 0.9923, 0.6634, 0.999], ["Se", 0.9925, 0.6624, 0.1362], ["W", 0.1579, 0.1612, 0.0682], ["Se", 0.826, 0.8281, 0.0007], ["Se", 0.8248, 0.8287, 0.1362], ["W", 0.326, 0.4981, 0.0676], ["Se", 0.9911, 0.1611, 0.0007], ["Se", 0.9904, 0.1621, 0.1357], ["W", 0.4905, 0.828, 0.0662], ["Se", 0.1589, 0.4967, 0.9993], ["Se", 0.1585, 0.497, 0.1354], ["W", 0.4929, 0.3296, 0.0676], ["Se", 0.1575, 0.9958, 0.9993], ["Se", 0.1595, 0.9955, 0.1362], ["W", 0.6581, 0.6622, 0.0676], ["Se", 0.3244, 0.3293, 0.001], ["Se", 0.3256, 0.3302, 0.1355], ["W", 0.8242, 0.9943, 0.0677], ["Se", 0.4923, 0.662, 0.9983], ["Se", 0.4922, 0.6641, 0.1353], ["W", 0.658, 0.1631, 0.0664], ["Se", 0.3244, 0.829, 0.9982], ["Se", 0.3258, 0.8297, 0.1352], ["W", 0.8256, 0.4973, 0.0673], ["Se", 0.4916, 0.1629, 0.9988], ["Se", 0.4918, 0.162, 0.1351], ["W", 0.9926, 0.8289, 0.0682], ["Se", 0.6583, 0.496, 0.9992], ["Se", 0.6588, 0.4963, 0.1358], ["W", 0.9916, 0.3299, 0.0672], ["Se", 0.6593, 0.9957, 0.9985], ["Se", 0.6556, 0.9951, 0.1334], ["Be", 0.698, 0.3489, 0.4899], ["Y", 0.1416, 0.6335, 0.6412], ["Be", 0.1438, 0.7426, 0.315], ["O", 0.0789, 0.4116, 0.6346], ["Be", 0.9996, 0.3268, 0.3963], ["Y", 0.9011, 0.1553, 0.3112], ["Y", 0.3012, 0.066, 0.8106], ["Y", 0.9686, 0.89, 0.3737], ["O", 0.2242, 0.0421, 0.7269], ["O", 0.496, 0.1268, 0.7679], ["O", 0.3944, 0.7029, 0.7963], ["O", 0.6984, 0.9861, 0.3596], ["Y", 0.6069, 0.491, 0.5937], ["Be", 0.1176, 0.7279, 0.8237], ["Y", 0.0869, 0.3663, 0.8053], ["O", 0.5135, 0.7838, 0.2954], ["O", 0.1531, 0.8374, 0.6314], ["O", 0.3346, 0.602, 0.6294], ["O", 0.4698, 0.9275, 0.528], ["Y", 0.7942, 0.6864, 0.4888], ["Y", 0.9674, 0.0716, 0.8742], ["Be", 0.3884, 0.8119, 0.2943], ["O", 0.5999, 0.8244, 0.5639], ["O", 0.3608, 0.211, 0.3612], ["O", 0.959, 0.1356, 0.795], ["O", 0.1836, 0.6633, 0.5435], ["O", 0.2575, 0.8459, 0.8079], ["O", 0.7429, 0.7109, 0.5725], ["O", 0.6005, 0.6706, 0.8181], ["O", 0.4514, 0.5307, 0.7203], ["O", 0.7918, 0.2904, 0.5097], ["Be", 0.2595, 0.706, 0.7813], ["Be", 0.9835, 0.0974, 0.5918], ["O", 0.1283, 0.3731, 0.5292], ["O", 0.9057, 0.1924, 0.5871], ["Be", 0.6145, 0.1963, 0.6258], ["O", 0.3529, 0.3609, 0.4516], ["O", 0.9185, 0.6082, 0.4531], ["O", 0.9835, 0.2009, 0.4426], ["Y", 0.8837, 0.2895, 0.6709], ["Y", 0.3853, 0.6726, 0.5473], ["O", 0.4702, 0.1342, 0.6489], ["O", 0.6772, 0.8054, 0.6648], ["O", 0.069, 0.6002, 0.3457], ["O", 0.8578, 0.2839, 0.3682], ["Y", 0.2308, 0.8899, 0.5448], ["Be", 0.4463, 0.6082, 0.8141], ["O", 0.535, 0.9257, 0.7429], ["O", 0.819, 0.0797, 0.7017], ["O", 0.3167, 0.117, 0.5613], ["O", 0.8053, 0.8492, 0.8779], ["Y", 0.2192, 0.6508, 0.4182], ["Be", 0.7795, 0.1665, 0.5502], ["Be", 0.4598, 0.4898, 0.4827], ["Y", 0.0452, 0.0642, 0.7303], ["Y", 0.8963, 0.5148, 0.7763], ["O", 0.1355, 0.2231, 0.6079], ["O", 0.1312, 0.8547, 0.3436], ["O", 0.417, 0.8675, 0.6315], ["Y", 0.5332, 0.2983, 0.7217], ["Be", 0.9811, 0.8447, 0.7992], ["O", 0.1146, 0.5867, 0.8109], ["O", 0.2555, 0.7175, 0.7168], ["O", 0.0472, 0.4458, 0.4422], ["Be", 0.0214, 0.9578, 0.4921], ["O", 0.6295, 0.9121, 0.8369], ["O", 0.7642, 0.7678, 0.3484], ["Y", 0.2779, 0.4017, 0.6549], ["O", 0.8325, 0.1715, 0.8717], ["O", 0.3457, 0.5236, 0.2556], ["O", 0.0249, 0.0729, 0.3351], ["O", 0.0761, 0.9893, 0.8243], ["O", 0.7196, 0.5118, 0.3387], ["O", 0.9297, 0.9787, 0.638], ["O", 0.2626, 0.8475, 0.4544], ["O", 0.9793, 0.329, 0.251], ["O", 0.4207, 0.9434, 0.3251], ["Y", 0.2272, 0.2283, 0.5253], ["Be", 0.3874, 0.1833, 0.615], ["O", 0.5286, 0.5668, 0.334], ["Y", 0.8628, 0.4801, 0.3807], ["O", 0.4271, 0.3274, 0.6376], ["O", 0.9794, 0.7168, 0.8204], ["Be", 0.5138, 0.9674, 0.5906], ["O", 0.8828, 0.3175, 0.7652], ["Y", 0.1863, 0.2232, 0.3878], ["Y", 0.709, 0.1424, 0.4279], ["Be", 0.6717, 0.8074, 0.8462], ["O", 0.7445, 0.0032, 0.2561], ["Be", 0.4336, 0.6134, 0.3061], ["O", 0.3325, 0.6147, 0.3554], ["O", 0.3638, 0.2394, 0.8778], ["Be", 0.6807, 0.7868, 0.6005], ["O", 0.2422, 0.7317, 0.2731], ["Be", 0.3443, 0.407, 0.7603], ["O", 0.1192, 0.2886, 0.8851], ["O", 0.1886, 0.3296, 0.7362], ["Be", 0.6154, 0.9304, 0.524], ["O", 0.7167, 0.3389, 0.6475], ["Be", 0.508, 0.8526, 0.798], ["Y", 0.4585, 0.7387, 0.6941], ["O", 0.4378, 0.4999, 0.5442], ["O", 0.5864, 0.5924, 0.4483], ["Y", 0.9673, 0.5147, 0.5215], ["Y", 0.3482, 0.9468, 0.7022], ["Be", 0.0606, 0.3112, 0.5861], ["Y", 0.5286, 0.3976, 0.3891], ["Y", 0.6929, 0.6538, 0.7386], ["Y", 0.7355, 0.0964, 0.7835], ["O", 0.9479, 0.5231, 0.6931], ["Y", 0.3139, 0.0075, 0.3887], ["O", 0.3413, 0.4582, 0.8252], ["Be", 0.3774, 0.3455, 0.8358], ["O", 0.8769, 0.901, 0.4556], ["O", 0.4992, 0.0231, 0.4264], ["Be", 0.6845, 0.6229, 0.3296], ["Y", 0.9417, 0.7863, 0.6207], ["Be", 0.8349, 0.508, 0.6509], ["O", 0.9271, 0.5799, 0.597], ["O", 0.018, 0.8408, 0.5303], ["O", 0.1464, 0.0456, 0.4452], ["O", 0.7553, 0.5893, 0.6623], ["O", 0.6501, 0.1067, 0.5922], ["O", 0.9002, 0.8404, 0.7464], ["Y", 0.5708, 0.7465, 0.3914], ["O", 0.4321, 0.7521, 0.4552], ["Y", 0.1599, 0.5083, 0.2898], ["Be", 0.422, 0.8952, 0.4643], ["Be", 0.6473, 0.9181, 0.3025], ["Be", 0.8951, 0.0494, 0.4816], ["O", 0.6634, 0.3257, 0.4281], ["O", 0.6916, 0.4579, 0.5228], ["O", 0.0042, 0.0675, 0.5282], ["O", 0.6926, 0.4728, 0.7659], ["Be", 0.0492, 0.3321, 0.4779], ["O", 0.3832, 0.2953, 0.7787], ["O", 0.1008, 0.3406, 0.3501], ["O", 0.7498, 0.0404, 0.4994], ["Be", 0.7984, 0.9571, 0.6691], ["H", 0.7197, 0.9766, 0.2186], ["H", 0.5003, 0.9752, 0.3481], ["H", 0.9308, 0.3256, 0.2182], ["H", 0.3743, 0.4671, 0.2381], ["H", 0.7783, 0.1702, 0.9021], ["H", 0.8215, 0.7755, 0.8843], ["H", 0.3585, 0.2467, 0.9168], ["H", 0.206, 0.3451, 0.9014]]}, "structure_after_r2scan": {"lattice_angstrom": [[11.424, 0.0, 0.0], [-5.712, 9.894, 0.0], [0.0, 0.0, 24.398]], "sites_fractional": [["W", 0.1251, 0.6584, 0.0691], ["Se", 0.7924, 0.3251, 0.0006], ["Se", 0.7908, 0.3237, 0.137], ["W", 0.2914, 0.9907, 0.0687], ["Se", 0.9577, 0.6578, 0.0008], ["Se", 0.9586, 0.6574, 0.1381], ["W", 0.1242, 0.1562, 0.0697], ["Se", 0.7899, 0.8224, 0.0023], ["Se", 0.7905, 0.8229, 0.1383], ["W", 0.2922, 0.4928, 0.0696], ["Se", 0.9573, 0.1557, 0.0016], ["Se", 0.9578, 0.1566, 0.1377], ["W", 0.4572, 0.8239, 0.0684], ["Se", 0.1252, 0.4916, 0.0007], ["Se", 0.1257, 0.4925, 0.1377], ["W", 0.4592, 0.324, 0.0697], ["Se", 0.1233, 0.9902, 0.0005], ["Se", 0.1256, 0.9904, 0.1381], ["W", 0.6229, 0.6562, 0.0699], ["Se", 0.2917, 0.3247, 0.0024], ["Se", 0.2915, 0.3243, 0.1377], ["W", 0.7901, 0.9899, 0.0697], ["Se", 0.4582, 0.6571, 0.0003], ["Se", 0.4578, 0.6596, 0.138], ["W", 0.6246, 0.1572, 0.0686], ["Se", 0.2906, 0.8239, 0.9999], ["Se", 0.2918, 0.8249, 0.1375], ["W", 0.7914, 0.4914, 0.0694], ["Se", 0.4586, 0.1577, 0.0005], ["Se", 0.458, 0.1563, 0.1376], ["W", 0.9582, 0.8239, 0.0698], ["Se", 0.6245, 0.4909, 0.0009], ["Se", 0.6246, 0.4904, 0.1384], ["W", 0.959, 0.3245, 0.0691], ["Se", 0.625, 0.9906, 0.0002], ["Se", 0.6218, 0.9901, 0.137], ["Be", 0.7122, 0.3544, 0.4888], ["Y", 0.1512, 0.6372, 0.6417], ["Be", 0.1514, 0.7414, 0.3097], ["O", 0.0877, 0.4156, 0.6354], ["Be", 0.0134, 0.3312, 0.3933], ["Y", 0.9065, 0.1522, 0.3112], ["Y", 0.3119, 0.0745, 0.8096], ["Y", 0.9757, 0.8871, 0.3727], ["O", 0.2369, 0.0543, 0.7253], ["O", 0.5017, 0.13, 0.7662], ["O", 0.4025, 0.7096, 0.7976], ["O", 0.7007, 0.9846, 0.3582], ["Y", 0.6177, 0.4926, 0.5932], ["Be", 0.1243, 0.7347, 0.8206], ["Y", 0.1039, 0.3797, 0.8034], ["O", 0.5276, 0.776, 0.2931], ["O", 0.1617, 0.8412, 0.6328], ["O", 0.3467, 0.6096, 0.628], ["O", 0.4799, 0.9271, 0.5282], ["Y", 0.8061, 0.688, 0.4887], ["Y", 0.9876, 0.0827, 0.8738], ["Be", 0.3811, 0.7663, 0.3055], ["O", 0.6094, 0.8224, 0.561], ["O", 0.3701, 0.2096, 0.3602], ["O", 0.9794, 0.1512, 0.7959], ["O", 0.1965, 0.6728, 0.5468], ["O", 0.2643, 0.8534, 0.8048], ["O", 0.7523, 0.7109, 0.5719], ["O", 0.6106, 0.6773, 0.8182], ["O", 0.4643, 0.539, 0.7197], ["O", 0.8062, 0.2968, 0.5088], ["Be", 0.2699, 0.7136, 0.7806], ["Be", 0.995, 0.1026, 0.5904], ["O", 0.1296, 0.3861, 0.529], ["O", 0.9148, 0.1955, 0.5873], ["Be", 0.6236, 0.2001, 0.6248], ["O", 0.3602, 0.3635, 0.4493], ["O", 0.9301, 0.6089, 0.4525], ["O", 0.0009, 0.2094, 0.4408], ["Y", 0.8933, 0.2927, 0.6716], ["Y", 0.3918, 0.6736, 0.5446], ["O", 0.4785, 0.1375, 0.6471], ["O", 0.69, 0.8113, 0.6631], ["O", 0.0726, 0.5978, 0.3399], ["O", 0.8681, 0.284, 0.3677], ["Y", 0.2393, 0.8952, 0.5463], ["Be", 0.456, 0.6156, 0.8141], ["O", 0.5535, 0.9322, 0.7439], ["O", 0.8385, 0.0842, 0.7028], ["O", 0.3237, 0.1234, 0.5609], ["O", 0.8209, 0.8597, 0.8766], ["Y", 0.2295, 0.6677, 0.4111], ["Be", 0.7914, 0.1725, 0.5494], ["Be", 0.4683, 0.4901, 0.482], ["Y", 0.0572, 0.0749, 0.7289], ["Y", 0.9018, 0.5166, 0.7767], ["O", 0.1466, 0.2323, 0.6057], ["O", 0.138, 0.8519, 0.3414], ["O", 0.4306, 0.8766, 0.6322], ["Y", 0.5424, 0.3031, 0.7203], ["Be", 0.9914, 0.8522, 0.7967], ["O", 0.1239, 0.5951, 0.809], ["O", 0.2689, 0.7235, 0.7162], ["O", 0.0656, 0.4556, 0.4373], ["Be", 0.0316, 0.9605, 0.4912], ["O", 0.6336, 0.9137, 0.8401], ["O", 0.77, 0.7651, 0.348], ["Y", 0.2914, 0.4101, 0.6529], ["O", 0.8269, 0.1456, 0.877], ["O", 0.3512, 0.511, 0.2534], ["O", 0.0312, 0.0698, 0.3342], ["O", 0.0876, 0.9956, 0.8225], ["O", 0.7286, 0.5109, 0.3381], ["O", 0.9428, 0.984, 0.636], ["O", 0.2689, 0.851, 0.4576], ["O", 0.9739, 0.3224, 0.2494], ["O", 0.3916, 0.8767, 0.3476], ["Y", 0.2391, 0.2376, 0.5245], ["Be", 0.3952, 0.188, 0.615], ["O", 0.5333, 0.5597, 0.3343], ["Y", 0.8735, 0.4805, 0.3797], ["O", 0.4376, 0.3323, 0.6381], ["O", 0.9852, 0.7225, 0.8185], ["Be", 0.5234, 0.9737, 0.5901], ["O", 0.8913, 0.3206, 0.7671], ["Y", 0.1947, 0.2234, 0.3856], ["Y", 0.7164, 0.1455, 0.4273], ["Be", 0.6819, 0.8129, 0.8476], ["O", 0.7555, 0.9974, 0.2543], ["Be", 0.4445, 0.6067, 0.3022], ["O", 0.3379, 0.6211, 0.3461], ["O", 0.3591, 0.2423, 0.8784], ["Be", 0.6916, 0.7896, 0.599], ["O", 0.2499, 0.7261, 0.269], ["Be", 0.3572, 0.4148, 0.759], ["O", 0.1197, 0.3055, 0.8873], ["O", 0.2025, 0.3383, 0.7344], ["Be", 0.6275, 0.9343, 0.5241], ["O", 0.7255, 0.3415, 0.6476], ["Be", 0.518, 0.8579, 0.7988], ["Y", 0.4724, 0.7486, 0.6925], ["O", 0.4388, 0.4931, 0.5436], ["O", 0.5949, 0.5945, 0.4483], ["Y", 0.9887, 0.5201, 0.5212], ["Y", 0.3551, 0.9517, 0.7018], ["Be", 0.0682, 0.3171, 0.586], ["Y", 0.5381, 0.3949, 0.3895], ["Y", 0.7028, 0.6591, 0.7381], ["Y", 0.752, 0.0986, 0.7849], ["O", 0.9565, 0.5247, 0.6936], ["Y", 0.315, 0.0059, 0.3915], ["O", 0.3491, 0.4646, 0.8246], ["Be", 0.384, 0.3515, 0.8357], ["O", 0.8871, 0.9039, 0.4549], ["O", 0.5055, 0.0329, 0.4297], ["Be", 0.6905, 0.6193, 0.3295], ["Y", 0.9501, 0.7883, 0.6212], ["Be", 0.845, 0.5105, 0.6506], ["O", 0.935, 0.5796, 0.5958], ["O", 0.0267, 0.844, 0.5302], ["O", 0.1555, 0.0442, 0.4429], ["O", 0.7663, 0.5927, 0.6626], ["O", 0.6602, 0.1116, 0.5907], ["O", 0.9099, 0.8494, 0.7446], ["Y", 0.5787, 0.7444, 0.39], ["O", 0.4362, 0.754, 0.4518], ["Y", 0.1607, 0.5027, 0.284], ["Be", 0.429, 0.8993, 0.4656], ["Be", 0.6549, 0.9133, 0.3008], ["Be", 0.9057, 0.0526, 0.4809], ["O", 0.6769, 0.3283, 0.427], ["O", 0.6933, 0.4577, 0.5206], ["O", 0.0166, 0.0732, 0.5267], ["O", 0.7006, 0.4772, 0.7654], ["Be", 0.0626, 0.3421, 0.475], ["O", 0.3961, 0.3041, 0.779], ["O", 0.1094, 0.3389, 0.3455], ["O", 0.7613, 0.045, 0.4985], ["Be", 0.8131, 0.9613, 0.6683], ["H", 0.7484, 0.9488, 0.2213], ["H", 0.4766, 0.9241, 0.3676], ["H", 0.9138, 0.316, 0.2205], ["H", 0.3692, 0.4398, 0.2443], ["H", 0.7437, 0.0817, 0.8948], ["H", 0.8425, 0.7882, 0.8783], ["H", 0.3482, 0.2513, 0.9169], ["H", 0.2098, 0.3639, 0.9005]]}, "definitions": "The barrier for holes is the channel's valence edge less the insulator's, and that for electrons is the insulator's conduction edge less the channel's. By our own rule, the glass's valence edge passes over one filled level for every 20 anions, which in oxides usually puts it 0.2 to 0.7 eV under the highest, and with nitrogen can put it further. Its conduction edge passes over up to as many empty levels that are spread over fewer than ten atoms.", "run_times": ["r²SCAN and HSE06 on the channel in our DFT code, 2 runs (3 to 12 atoms): 24 to 45 s each on 16 vCPUs (AMD EPYC, Intel Xeon).", "melt, quench and vibrations of the glass with PET-MAD, 6 runs (117 atoms): 1,626 to 2,444 s each on 4 vCPUs (AMD EPYC).", "r²SCAN relaxation of the glass in our DFT code, 6 runs (117 atoms): 111 to 686 s each on 16 vCPUs (AMD EPYC, Intel Xeon).", "levels of the glass in our DFT code, once with HSE06 and twice with dielectric-dependent PBE0, 6 runs (117 atoms): 167 to 436 s each on 16 vCPUs (AMD EPYC, Intel Xeon).", "melt and quench of the film with PET-MAD, 16 runs (147 atoms): 973 to 2,232 s each on 4 vCPUs (AMD EPYC, Intel Xeon).", "relaxation of the sheet on the film with PET-MAD and D3, 16 runs (183 atoms): 476 to 751 s each on 4 vCPUs (AMD EPYC).", "r²SCAN+rVV10 relaxation of the stack in our DFT code, 16 runs (183 atoms): 81 to 248 s each on 16 vCPUs (AMD EPYC, Intel Xeon)."]}